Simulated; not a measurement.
{"formula": "Fe3(BO3)F3", "space_group": "P6_3/m", "property": "relaxed structure and formation energy", "method": {"name": "r²SCAN+U (U = 2.5 eV on Fe)", "program": "dft", "known_error": "On oxides and halides with a U in our tests, it missed measured formation enthalpies by 0.03 eV per atom and volumes by 1% on average. Its competing phases and elements may have used any of our builds. Put on one zero, their energies agreed within 0.13 meV per atom in nine of ten, but about one magnetic run in fifty ended in another state."}, "notes": ["A learned potential took the relaxation's first steps, and DFT finished it. No distortion of lower symmetry was looked for, except any that an order of spins or orbitals brings, so the crystal may be unstable against one.", "The hull is built from a list of measured and predicted phases of these elements, in the same method. Most of those were relaxed by a learned potential and then loosely by DFT, which in a few left the potential's cell as it was.", "The energies of the metals with a U, and of O₂, F₂ and Cl₂, each have a shift that is fitted to measured formation enthalpies.", "In our tests on fluorides of Cr and Co, the method favoured the metal's higher valence by about 0.2 eV per metal atom, which bears on the energy above the hull.", "Our list of phases has no other structure of this formula, so none was compared.", "In our tests on oxides, the gap in r²SCAN with a U missed measured ones by 0.5 eV on average, and was about as often too wide as too narrow.", "r²SCAN+U can choose the wrong magnetic order, or give one to a crystal that really has none."], "caution": "Some of these results are doubtful; see the notes after them.", "values": {"formation_energy_eV_per_atom": -2.283, "energy_above_hull_meV_per_atom": 0, "band_gap_eV": 3.01, "gap_is_direct": false, "least_direct_gap_eV": 3.24, "density_g_per_cm3": 4.12, "volume_Å3_per_atom": 11.43, "magnetic_order": "antiferromagnetic", "kind_of_order_is_decided_in_this_method": true, "net_moment_μB_per_formula_unit": 0.0, "dimensions_of_bonding": 3, "is_polar": false, "nearest_neighbours_Å": {"B–O": 1.39, "Fe–F": 1.98}, "neighbours": {"Fe": "3 F (1 at 1.98 and 2 at 2.11 Å) and 3 O (1 at 2.08 and 2 at 2.22 Å) [FeF₃O₃ octahedron, angles 79 to 104°]", "B": "3 O at 1.39 Å", "O": "1 B at 1.39 Å and 3 Fe (1 at 2.08 and 2 at 2.22 Å)", "F": "3 Fe (1 at 1.98 and 2 at 2.11 Å)"}, "shortest_distances_of_other_pairs_Å": {"Fe–Fe": 3.12}, "lowest_mixture_of_other_formulas": [{"formula": "FeF2", "space_group": "P4_2/mnm", "share_of_atoms": 0.45, "formation_energy_eV_per_atom": -2.537, "structure_is_from": "the Materials Project"}, {"formula": "Fe4B6O13", "space_group": "I-42m", "share_of_atoms": 0.271, "formation_energy_eV_per_atom": -2.291, "structure_is_by_analogy": true}, {"formula": "Fe3O2(BO3)", "space_group": "Pbam", "share_of_atoms": 0.265, "formation_energy_eV_per_atom": -1.913, "structure_is_from": "the Materials Project"}, {"formula": "Fe", "share_of_atoms": 0.015}], "energy_above_that_mixture_meV_per_atom": -15}, "structure": {"cell": {"a": 8.887, "c": 3.342}, "sites": [["Fe", "6h", 0.3691, 0.0306, 0.25], ["B", "2c", "1/3", "2/3", 0.25], ["O", "6h", 0.1553, 0.6007, 0.25], ["F", "6h", 0.2947, 0.2064, 0.25]], "relaxed_in": "r²SCAN+U (U = 2.5 eV on Fe)", "before_relaxation": {"source": "a calculated one from the Open Quantum Materials Database", "space_group": "P6_3/m", "cell": {"a": 8.853, "c": 3.199}, "sites": [["Fe", "6h", 0.3673, 0.0313, 0.25], ["B", "2c", "1/3", "2/3", 0.25], ["O", "6h", 0.1546, 0.5995, 0.25], ["F", "6h", 0.2818, 0.1992, 0.25]]}}, "notes_on_the_results": {"notes": ["Through its 3 O and 3 F, Fe shares edges with 4 Fe, and corners with 4 Fe (Fe–F–Fe 121°) and 3 B. Through its 3 O, B shares corners with 9 Fe.", "The formation energy is relative to Fe's fitted energy, α-rhombohedral B, O₂'s fitted energy and F₂'s fitted energy.", "The lowest calculated mixture of competing phases rests on the fitted energy of Fe, with which that metal's compounds are usually off by 0.1 eV for each of its atoms, and seldom by over 0.3. Alloys and other metal-rich compounds of Fe are left out in r²SCAN+U, and one of them might lower the mixture.", "Occupations of the d shells' natural orbitals, out of 1 for each spin, with U = 2.5 eV on Fe: Fe, majority 1.00 × 4, 0.99 and minority 0.99, 0.11, 0.06, 0.03 × 2.", "The electrons with a U may settle in several states, and this is the lowest that a search found in this cell.", "The band gap is indirect, from L to Γ. The least direct gap lies at Γ."]}, "run_times": {"relaxation_and_ground_state": ["The learned potential PET-OMat, first guess at the structure, which DFT may not use (20 atoms): 8 s on 4 vCPUs (Intel Xeon).", "r²SCAN+U single point, 14 runs (20 atoms): from 9 s (54 k-points, light settings) to 44 s (54 k-points, spin-polarised, light settings) on 4 vCPUs (AMD EPYC), summing to 7.2 min.", "r²SCAN+U single point, 7 runs (spin-polarised): from 11 s (40 atoms, 3×3×3 k-mesh, light settings) to 30 s (40 atoms, 48 k-points, light settings) on 16 vCPUs (AMD EPYC), summing to 2.6 min.", "r²SCAN+U search for the lowest filling of the orbitals, 3 runs (20 atoms, 20 k-points, spin-polarised, light settings): 32 s to 3.6 min each on 4 vCPUs (AMD EPYC), summing to 5.6 min.", "r²SCAN+U relaxation, 2 runs (20 atoms, 63 k-points, spin-polarised): 15 s (6 steps) and 16 s (5 steps) on 16 vCPUs (AMD EPYC).", "r²SCAN+U single point (20 atoms, 63 k-points, spin-polarised): 69 s on 4 vCPUs (AMD EPYC).", "r²SCAN+U single point with band energies, 2 runs (20 atoms, 275 k-points, spin-polarised): 27 s (bands at 26 k-points) and 28 s (bands at 64 k-points) on 16 vCPUs (AMD EPYC).", "Together these used 2.0 vCPU-hours."]}}